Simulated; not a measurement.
{"formula": "Ag2InGaTe4", "space_group": "I-4", "property": "surface energy and band edges", "of": {"face": "(0 0 1)", "terminations": ["half a plane of AgGa, with 2 Te at 1.49 Å beneath it as cut", "half a plane of AgGa, with 2 Te at 1.49 Å beneath it as cut"]}, "method": {"name": "r²SCAN+rVV10 on a slab, with HSE06 for the band edges that are marked so", "program": "dft", "known_error": "In our tests on ten faces, ionisation energies were on average 0.4 eV off in HSE06 and 0.8 in r²SCAN, and up to 1.1 and 1.7 too low (MgO), and seven faces' affinities 0.3 and 0.4 eV off on average, and up to 0.9 and 1.2; the surface energy is untested."}, "notes": ["Those differ slightly, which adds to the error of any difference between the runs, and can by itself fail a check.", "The cut leaves half of one plane on each side, and a face that ends in a whole plane can have very different values.", "The cut breaks 4.9 Ag–Te (2.78 Å) and 4.9 Ga–Te (2.63 Å) bonds per nm², for the two new faces together.", "The slab's two sides end in the same planes, but their atoms may lie differently, so its energy and stress are their means, and any pair of numbers has one for each.", "The slab is bare and stoichiometric. A learned potential (PET-OMat) chose its cut and starting positions, from which r²SCAN+rVV10 relaxed it, with its middle held. A reconstruction may have been missed.", "The remaining notes are on the crystal's structure and ground state.", "r²SCAN+rVV10 puts Cu's and Ag's filled d levels too high, so such a compound's gap is typically 0.6 to 1.1 eV too narrow, and can close.", "With spin–orbit coupling a gap in r²SCAN+rVV10 is usually too narrow, so it needn't be nearer the real one than the gap without."], "caution": "Some of these results are doubtful; see the notes after them.", "structure": {"cell": {"a": 6.398, "c": 12.418}, "sites": [["Ag", "2a", 0, 0, 0], ["Ag", "2c", 0, 0.5, 0.25], ["In", "2b", 0, 0, 0.5], ["Ga", "2d", 0, 0.5, 0.75], ["Te", "8g", 0.2373, 0.2573, 0.8697]], "relaxed_in": "r²SCAN+rVV10", "starting_structure": "a calculated one from the Materials Project", "slab": {"atoms": 64, "thickness_A": 24.8, "surface_cell": {"a": 9.05, "b": 9.05, "gamma": 90.0}}}, "values": {"mean_surface_energy_J_per_m2": 0.61, "ionisation_energy_eV": [4.63, 5.31], "electron_affinity_eV": [3.94, 4.62], "ionisation_energy_hse06_eV": [4.8, 5.57], "electron_affinity_hse06_eV": [3.67, 4.44], "mean_tensile_surface_stress_averaged_over_directions_N_per_m": 0.5, "outer_atoms_move_out_from_slab_middle_A": [{"Ag": -1.16, "Ga": 0.59}, {"Ag": -1.53, "Ga": -2.21}]}, "ground_state": {"method": "r²SCAN+rVV10", "program": "dft", "energy_above_hull_meV_per_atom": 2, "magnetic_order": "none"}, "notes_on_the_results": {"notes": ["Relaxing forms new Ag–Ga bonds of 2.77 Å.", "It moves Ga atoms by up to 2.2 Å, so the values are of a face that has rearranged, and may no longer end as it was cut.", "The surface stress isn't converged with thickness: a thinner slab gives 0.3 N/m.", "The values leave out spin–orbit coupling, which takes the crystal's gap from 0.69 to 0.50 eV, and can move both band edges.", "Another cut of this face gives 0.58 J/m², as the mean of its two sides.", "Another cut of this face, which the learned potential puts about as low or lower, wasn't calculated to the end or failed a check."]}, "run_times": {"this_property": ["The learned potential PET-OMat, first guess at the structure, which DFT may not use (8 atoms): 6 s on 4 vCPUs (AMD EPYC).", "The learned potential PET-OMat, screening and relaxations of candidate slabs, 3 runs (at most 128 atoms): from 43 s (1 face) to 5.3 min (14 faces) on 16 vCPUs, summing to 7.4 min.", "r²SCAN+rVV10 single point, 28 runs: from 19 s (16 atoms, 96 k-points) to 2.9 min (64 atoms, 36 k-points, cell with vacuum) on 16 vCPUs, summing to 30 min.", "r²SCAN+rVV10 single point, 3 runs (8 atoms): from 27 s (128 k-points) to 36 s (150 k-points) on 4 vCPUs (AMD EPYC), summing to 94 s.", "r²SCAN+rVV10 relaxation in a fixed cell, 9 runs (cell with vacuum): from 40 s (24 atoms, 12 k-points, 5 steps) to 3.5 min (48 atoms, 8 k-points, 14 steps) on 16 vCPUs, summing to 15 min.", "r²SCAN+rVV10 single point with band energies, 4 runs (cell with vacuum): from 90 s (32 atoms, 20 k-points, bands at 20 k-points) to 4.7 min (64 atoms, 15 k-points, bands at 17 k-points) on 16 vCPUs (AMD EPYC), summing to 9.9 min.", "r²SCAN+rVV10 single point with band energies (8 atoms, 75 k-points, bands at 1 k-point): 12 s on 4 vCPUs (AMD EPYC).", "HSE06 single point (8 atoms, 75 k-points): 14 s on 16 vCPUs (AMD EPYC).", "HSE06 single point, 4 runs: from 1.9 min (8 atoms, 75 k-points) to 19 min (24 atoms, 9 k-points, cell with vacuum) on 16 vCPUs, summing to 41 min.", "HSE06 single point, 2 runs (48 atoms, cell with vacuum): 30 min (4 k-points) and 43 min (6 k-points) on 32 vCPUs (AMD EPYC).", "r²SCAN+rVV10 relaxation in a fixed cell (64 atoms, 9 k-points, cell with vacuum, 14 steps): 84 min on 16 vCPUs (AMD EPYC).", "r²SCAN+rVV10 single point (64 atoms, 16 k-points, cell with vacuum): 14 min on 16 vCPUs (AMD EPYC).", "r²SCAN+rVV10 single point with band energies (64 atoms, 16 k-points, bands at 14 k-points, cell with vacuum): 40 min on 16 vCPUs (AMD EPYC).", "Together these used 104 vCPU-hours.", "These runs were for 6 cuts of its faces together."]}}